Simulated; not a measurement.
{"formula": "La2Ru2CP2", "space_group": "C2/m", "property": "Bader charges", "method": {"name": "r²SCAN, with Bader's analysis of the density", "program": "our DFT code", "known_error": "In our tests on over 100 crystals, our DFT code's and VASP's mean charges of an element differed by 0.01 e in the median, and by about 0.3 e at most, in perchlorates, where our DFT code's match a calculation with all the electrons."}, "notes": ["A Bader charge is not an oxidation state: in a salt it's usually smaller, and in an alloy it also counts how the atoms share the space.", "Our own script averages the atoms' charges, and gives any maximum of the density on a bond between two like atoms of a non-metal or metalloid to those atoms.", "Electrons between the atoms, as in an electride, count as an atom's unless the density has a maximum there."], "structure": {"cell": {"a": 11.181, "b": 4.024, "c": 6.993, "beta": 125}, "sites": [["La", "4i", 0.436, 0, 0.6831], ["Ru", "4i", 0.1923, 0, 0.0755], ["C", "2a", 0, 0, 0], ["P", "4i", 0.1906, 0, 0.7349]], "relaxed_in": "r²SCAN", "starting_structure": "a calculated one from the Alexandria database"}, "values": {"mean_charges_e": {"La": 1.55, "Ru": -0.07, "C": -1.14, "P": -0.91}, "mean_basin_volumes_Å3": {"La": 21.1, "Ru": 16.9, "C": 12.4, "P": 20.3}}, "ground_state": {"method": "r²SCAN", "program": "our DFT code", "energy_above_hull_meV_per_atom": 19, "magnetic_order": "none"}, "run_times": {"this_property": ["Our DFT code, r²SCAN single point with Bader charges (7 atoms, 672 k-points): 35 s on 4 vCPUs (AMD EPYC)."]}}